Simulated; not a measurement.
{"formula": "Nb2CSe2", "space_group": "R-3m", "property": "orbital make-up of the electronic states", "method": {"name": "r²SCAN+rVV10, with Löwdin's projections of the states", "program": "our DFT code", "known_error": "In our tests on 61 crystals, our DFT code and VASP agreed within 0.05 eV on a centre and 1 point on a share nine times in ten, but another choice of orbitals often changes a share by 10 to 60% of itself, and typically moves a centre by 0.1 eV, or by 0.3 for an early metal's d and 0.7 for a metal's p."}, "notes": ["Our DFT code projects the states on free atoms' orbitals, made orthogonal by Löwdin's method, and our own script averages over energy, so counts and shares are approximate.", "A shell's centre is the mean energy of the middle 80% of its filled states, over all its element's atoms, and its marks are the means around their 10% and 90% points. Its count includes its share of the bonds, so a formally empty shell has one too.", "Energies are from the Fermi level, and states are counted down to −17 eV. A shell may have gaps between its marks, so its centre is a mean and needn't be a level. Weight in a distant band can pull a mark far out, and the centre too.", "Densities of states are of both spins, and are converged to about 5%, except beside narrow peaks and in dips. Those at the Fermi level are averaged over about 0.1 eV, so beside a steep edge they take in its tail.", "The rest of the states lies in shells that aren't named, such as most elements' outer s, or in no orbital, as between the atoms. Most metals' empty p shells aren't projected on, so their neighbours' counts and shares take in part of that weight.", "These states are calculated without spin–orbit coupling, which would split Se 4p."], "caution": "The crystal's structure or ground state is in some doubt; see the notes after the results.", "values": {"filled_shells": {"Nb 4d": {"electrons_per_atom": 4.0, "centre_eV": null, "lower_mark_eV": null, "upper_mark_eV": -1.0}, "C 2p": {"electrons_per_atom": 3.2, "centre_eV": -4.52, "lower_mark_eV": -6.0, "upper_mark_eV": -2.3}, "Se 4p": {"electrons_per_atom": 4.3, "centre_eV": -3.26, "lower_mark_eV": -5.4, "upper_mark_eV": -1.2}}, "states_at_the_fermi_level_per_eV_per_atom": 0.2, "mean_states_per_eV_per_atom_in_ranges_from_the_fermi_level": {"−1.5 to 0 eV": 0.34, "−0.3 to 0 eV": 0.17, "0 to 0.3 eV": 0.25, "0 to 1.5 eV": 0.33}, "shares_at_the_fermi_level_percent": {"Nb 4d": 62, "Se 4p": 29, "C 2p": 7, "the rest": 3}, "states_at_the_fermi_level_per_eV_per_atom_of_its_element": {"Nb 4d": 0.31, "C 2p": 0.066, "Se 4p": 0.15}}, "structure": {"cell": {"a": 3.326, "c": 27.357}, "sites": [["Nb", "6c", 0, 0, 0.3757], ["C", "3a", 0, 0, 0], ["Se", "6c", 0, 0, 0.2257]], "relaxed_in": "r²SCAN+rVV10", "starting_structure": "a calculated one from the Alexandria database"}, "ground_state": {"method": "r²SCAN+rVV10", "program": "our DFT code", "energy_above_hull_meV_per_atom": 12, "magnetic_order": "none"}, "notes_on_the_results": {"notes": ["Part of Nb 4d lies far down, among the s bands, which pull its lower mark down to −9.2 eV, and can pull its centre too, which comes out at −3.75 eV, so neither is given as a value.", "Within 1.5 eV of the Fermi level the density of states, per eV and atom and averaged over about 0.1 eV, is highest (0.74) at −1.05 eV. It stays above half of that from −1.18 to −0.63 eV. Within 1.5 eV of the Fermi level it is lowest (0.16) at −0.20 eV.", "The remaining notes are on the crystal's structure and ground state.", "The crystal's relaxation moved far from the starting structure.", "The crystal's relaxation began in space group C2/m with 5 atoms in the primitive cell, and ended within 0.03 Å of the higher symmetry of space group R-3m.", "The crystal lies 12 meV per atom above another structure of this formula, one from our own calculations in space group P3m1."]}, "run_times": {"this_property": ["Our DFT code, r²SCAN+rVV10 single point with density of states (5 atoms, 13×13×13 k-mesh, 23×23×23 k-mesh for the density of states): 89 s on 16 vCPUs (Intel Xeon)."]}}